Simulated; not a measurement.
{"formula": "BaLaNiNbO6", "space_group": "P1", "property": "piezoelectric response", "method": {"name": "r²SCAN+U (U = 2.4 eV on Ni), from the Berry phases and stresses of strained cells, the Born charges and the vibrations at Γ, at 0 K, with those charges from Berry phases, and with the electronic permittivity in HSE06, in its magnetic order", "program": "dft", "known_error": "In our tests of r²SCAN on three crystals like wurtzite, d₃₃ was 2 to 20% from the measured one, and a soft crystal's coefficients, or those whose electrons' and atoms' parts largely cancel, can be much further off; none of those tests was on a magnet."}, "notes": ["The coefficients are the independent ones of one domain, in Voigt's notation, with x along a and y in the plane of a and b. e is for a held strain, and d for a free crystal. Both change sign in the inverted crystal.", "The remaining notes are on the crystal's structure and ground state.", "In our tests on oxides of divalent Mn or Ni, the gap in r²SCAN with a U was mostly too narrow, by up to 1.8 eV.", "r²SCAN+U can choose the wrong magnetic order, or give one to a crystal that really has none."], "caution": "Some of these results are doubtful; see the notes after them.", "values": {"largest_longitudinal_e_C_per_m2": 1.27, "largest_longitudinal_d_pC_per_N": 6.7, "largest_shear_d_pC_per_N": 10.9, "size_of_hydrostatic_d_pC_per_N": 5.1, "largest_longitudinal_g_mV_m_per_N": 24.0, "largest_thickness_coupling_k2_percent": 2.5, "largest_shear_thickness_coupling_k2_percent": 2.9, "largest_clamped_film_e31f_C_per_m2": 0.82, "largest_harvesting_figure_GPa": 2.1, "e_C_per_m2": {"e11": -0.88, "e12": 0.34, "e13": -0.45, "e14": -0.01, "e15": -0.25, "e16": 0.09, "e21": 0.49, "e22": 1.2, "e23": 0.11, "e24": 0.35, "e25": -0.1, "e26": -0.32, "e31": -0.03, "e32": -0.13, "e33": 0.17, "e34": 0.15, "e35": -0.21, "e36": 0.09}, "d_pC_per_N": {"d11": -4.4, "d12": 3.8, "d13": -1.5, "d14": 0.0, "d15": -3.0, "d16": 1.4, "d21": 1.5, "d22": 6.3, "d23": -3.2, "d24": 4.2, "d25": -1.2, "d26": -5.6, "d31": -0.5, "d32": -1.1, "d33": 1.6, "d34": 2.0, "d35": -2.5, "d36": 1.7}}, "structure": {"cell": {"a": 5.667, "b": 5.668, "c": 5.694, "alpha": 119.7, "beta": 119.65, "gamma": 90.23}, "sites": [["Ba", "1a", 0, 0, 0], ["La", "1a", 0.4906, 0.5101, 0.9978], ["Ni", "1a", 0.7501, 0.2487, 0.4991], ["Nb", "1a", 0.2512, 0.7495, 0.4993], ["O", "1a", 0.0402, 0.5143, 0.0107], ["O", "1a", 0.066, 0.0486, 0.5304], ["O", "1a", 0.4665, 0.4753, 0.5333], ["O", "1a", 0.4795, 0.9612, 0.9874], ["O", "1a", 0.5354, 0.9542, 0.503], ["O", "1a", 0.9249, 0.5177, 0.4293]], "relaxed_in": "r²SCAN+U (U = 2.4 eV on Ni)", "starting_structure": "a calculated one from the Alexandria database"}, "ground_state": {"method": "r²SCAN+U", "program": "dft", "energy_above_hull_meV_per_atom": 30, "magnetic_order": "antiferromagnetic"}, "notes_on_the_results": {"notes": ["Those differ slightly, which adds to the error of any difference between the runs, and can by itself fail a check.", "Perturbation theory here doesn't take r²SCAN with spin, so the electronic permittivity, on which k² and g rest in part, is HSE06's. The field's k-mesh was a little too coarse. So HSE06's response is corrected by half of the change that PBEsol+U shows from that mesh to a converged one, since HSE06's electronic permittivity changed by about that share in our tests. Uncorrected, the mean electronic permittivity is 4.63. In our tests HSE06's electronic permittivity was 5% below the measured one in MnO, and 7 to 25% below PBEsol+U's in four oxides.", "Elastic constants, with the atoms free and no field: C₁₁ = 237, C₁₂ = 87.2, C₁₃ = 120, C₂₂ = 236, C₂₃ = 119, C₃₃ = 252, C₄₄ = 81.8, C₅₅ = 81.6 and C₆₆ = 65.1 GPa, among others.", "The longitudinal e is largest in size along (x, y, z) = (−0.14, 0.97, 0.20), at +1.27 C/m². Of that, −0.07 comes from the electrons with the atoms held, and +1.34 from the atoms' shifts.", "A plate's most nearly longitudinal thickness vibration has a coupling k² of up to 2.5%, with the plate's normal along (x, y, z) = (−0.14, 0.97, 0.18). Along it, the static permittivity with the cell held is 30.3, and the stiffness against stretching is 232 GPa. A shear thickness vibration's k² is up to 2.9%, with the normal along (x, y, z) = (0.60, 0.67, 0.43). Its motion is along (x, y, z) = (−0.65, 0.74, −0.18), with an e of 0.74 C/m² in size and a stiffness at zero field of 74.8 GPa. The static permittivity along that normal is 27.6.", "In a film that its substrate holds in the plane, the transverse coefficient e₃₁,f, which is the charge on its faces for a stretch in the plane, is up to 0.82 C/m² in size, with the film's normal along (x, y, z) = (−0.54, −0.54, 0.64). With that normal, e₃₁,f is −0.82 C/m² for a stretch along (x, y, z) = (−0.43, 0.84, 0.34), against +0.30 for one across that. Of the −0.82, −0.14 comes from the electrons with the atoms held, and −0.68 from the atoms' shifts, to which the vibration at 76 cm⁻¹ (77% O and 19% La, by kinetic energy) gives −1.06. The harvesting figure e₃₁,f²/ε is up to 2.1 GPa, with the normal along (x, y, z) = (−0.34, −0.58, 0.74), where e₃₁,f is 0.81 C/m² in size and the film's relative permittivity is 35.7.", "In size, the largest longitudinal d is 6.7 pC/N, along (x, y, z) = (−0.13, 0.98, 0.14). The largest voltage coefficient g of a plate with electrodes on its faces, which is d over the free crystal's permittivity, both along its normal, is 24.0 mV m/N, along (x, y, z) = (−0.11, 0.98, 0.14). The largest shear coefficient of any cut is 10.9 pC/N in size, with the field along (x, y, z) = (−0.08, −0.87, 0.48), and the shear in a plane that contains the field. The hydrostatic coefficient, which is the polarisation that an equal pressure on all sides gives, is 5.1 pC/N in size.", "For comparison, the crystal was relaxed again and calculated wholly in PBEsol, with a U of 6.2 eV on Ni. Its volume there is 1.6% smaller. Its gap on the k-mesh is then 3.41 eV. That gives a largest longitudinal e of 1.28 C/m² and d of 6.9 pC/N. That relaxation, and any run in PBEsol with phonons or Berry phases, count in this record's times, but not in its values."]}, "run_times": {"this_property": ["r²SCAN+U finite-difference Γ-point phonons with their ground state (20 atoms, 32 k-points, spin-polarised): 76 min on 16 vCPUs (Intel Xeon).", "r²SCAN+U single point with Berry-phase polarisation, 74 runs (20 atoms, spin-polarised): from 13 s (48 k-points) to 65 s (75 k-points) on 16 vCPUs, summing to 30 min.", "HSE06 single point (20 atoms, 12 k-points, spin-polarised): 22 s on 16 vCPUs (AMD EPYC).", "HSE06 DFPT permittivity and Born charges with their ground state (20 atoms, 12 k-points, spin-polarised): 15 min on 16 vCPUs (AMD EPYC).", "PBEsol+U single point (20 atoms, 32 k-points, spin-polarised): 15 s on 4 vCPUs (AMD EPYC).", "PBEsol+U single point, 2 runs (20 atoms, 168 k-points, spin-polarised): 25 to 43 s each on 16 vCPUs.", "PBEsol+U single point with band energies, 6 runs (20 atoms, 168 k-points, spin-polarised): from 24 s (bands at 30 k-points) to 60 s (bands at 45 k-points) on 16 vCPUs, summing to 4.4 min.", "PBEsol+U DFPT permittivity and Born charges with their ground state (20 atoms, 12 k-points, spin-polarised): 92 s on 16 vCPUs (Intel Xeon).", "PBEsol+U DFPT permittivity and Born charges with their ground state (20 atoms, 32 k-points, further k-points of its own for the field's response, spin-polarised): 58 s on 16 vCPUs (AMD EPYC).", "PBEsol+U relaxation (20 atoms, 32 k-points, spin-polarised, 6 steps): 13 s on 16 vCPUs (AMD EPYC).", "PBEsol+U DFPT Γ-point phonons, permittivity and Born charges with their ground state (20 atoms, 32 k-points, further k-points of its own for the field's response, spin-polarised): 3.3 min on 16 vCPUs (Intel Xeon).", "PBEsol+U single point with Berry-phase polarisation, 13 runs (20 atoms, 75 k-points, spin-polarised): 12 to 33 s each on 16 vCPUs, summing to 3.7 min.", "Together these used 36 vCPU-hours."]}}